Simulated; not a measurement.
{"formula": "La2CuAlS5", "space_group": "Cmc2_1", "property": "infrared spectrum", "method": {"name": "r²SCAN, from the harmonic vibrations at Γ and the Born charges", "program": "dft", "known_error": "In our tests of r²SCAN on 200 measured infrared and Raman lines of 41 crystals, half of the frequencies were within 1.6% and nine in ten within 7%, soft ones worst, but no intensity was compared with a measurement."}, "notes": ["By symmetry, the optical modes are 9A2, seen in Raman spectra alone; and 17A1 + 8B1 + 17B2, seen in both Raman and infrared spectra.", "Only a few kinds of bond are examined in naming a mode's motion, so it may also stretch others.", "The lines are at their harmonic, transverse frequencies. Stability away from Γ wasn't calculated. Intensities are areas, averaged over directions and for a mole of the formula as it's written. A relative one has the largest as 100, and is null where symmetry forbids the line. Brackets give the direction of the field that is absorbed. Only the main shares of the kinetic energy are given.", "The remaining notes are on the crystal's structure and ground state.", "r²SCAN puts Cu's and Ag's filled d levels too high, so such a compound's gap is typically 0.6 to 1.1 eV too narrow, and can close."], "caution": "Some of these results are doubtful; see the notes after them.", "structure": {"cell": {"a": 3.991, "b": 17.136, "c": 11.165}, "sites": [["La", "4a", 0, 0.1146, 0], ["La", "4a", 0, 0.12, 0.3807], ["Cu", "4a", 0, 0.2436, 0.5925], ["Al", "4a", 0, 0.4058, 0.2127], ["S", "4a", 0, 0.0414, 0.6376], ["S", "4a", 0, 0.3057, 0.3497], ["S", "4a", 0, 0.3107, 0.0467], ["S", "4a", 0, 0.3573, 0.6876], ["S", "4a", 0, 0.4915, 0.3892]], "relaxed_in": "r²SCAN", "starting_structure": "a calculated one from the Alexandria database"}, "values": {"infrared_active_lines": 42, "strongest_line_cm-1": 273, "its_intensity_km_per_mol": 545, "total_intensity_km_per_mol": 4570, "highest_polar_longitudinal_frequency_cm-1": 443, "lines": [{"frequency_cm-1": 49, "symmetry": "A1 (∥ c)", "relative_intensity": 0, "raman_active": true, "kinetic_energy": "La 50%, Cu 40%"}, {"frequency_cm-1": 52, "symmetry": "B2 (∥ b)", "relative_intensity": 0, "raman_active": true, "kinetic_energy": "Cu 63%, La 29%"}, {"frequency_cm-1": 60, "symmetry": "A1 (∥ c)", "relative_intensity": 8, "raman_active": true, "kinetic_energy": "La 41%, Cu 38%, S 20%"}, {"frequency_cm-1": 67, "symmetry": "A2", "relative_intensity": null, "raman_active": true, "kinetic_energy": "La 56%, Cu 27%, S 17%"}, {"frequency_cm-1": 74, "symmetry": "B2 (∥ b)", "relative_intensity": 0, "raman_active": true, "kinetic_energy": "La 61%, Cu 25%"}, {"frequency_cm-1": 80, "symmetry": "A2", "relative_intensity": null, "raman_active": true, "kinetic_energy": "La 81%, S 15%"}, {"frequency_cm-1": 91, "symmetry": "A1 (∥ c)", "relative_intensity": 2, "raman_active": true, "kinetic_energy": "S 34%, La 33%, Cu 27%"}, {"frequency_cm-1": 91, "symmetry": "B1 (∥ a)", "relative_intensity": 0, "raman_active": true, "kinetic_energy": "La 71%"}, {"frequency_cm-1": 101, "symmetry": "A2", "relative_intensity": null, "raman_active": true, "kinetic_energy": "Cu 44%, La 34%, S 18%"}, {"frequency_cm-1": 102, "symmetry": "B1 (∥ a)", "relative_intensity": 5, "raman_active": true, "kinetic_energy": "Cu 49%, La 39%"}, {"frequency_cm-1": 103, "symmetry": "B2 (∥ b)", "relative_intensity": 20, "raman_active": true, "kinetic_energy": "La 48%, S 33%"}, {"frequency_cm-1": 109, "symmetry": "A1 (∥ c)", "relative_intensity": 9, "raman_active": true, "kinetic_energy": "La 67%, Cu 15%"}, {"frequency_cm-1": 123, "symmetry": "B2 (∥ b)", "relative_intensity": 26, "raman_active": true, "kinetic_energy": "La 72%, S 18%"}, {"frequency_cm-1": 129, "symmetry": "A1 (∥ c)", "relative_intensity": 25, "raman_active": true, "kinetic_energy": "S 55%, La 40%"}, {"frequency_cm-1": 138, "symmetry": "B2 (∥ b)", "relative_intensity": 1, "raman_active": true, "kinetic_energy": "La 69%, S 16%"}, {"frequency_cm-1": 140, "symmetry": "A1 (∥ c)", "relative_intensity": 19, "raman_active": true, "kinetic_energy": "La 62%, S 26%"}, {"frequency_cm-1": 141, "symmetry": "B2 (∥ b)", "relative_intensity": 0, "raman_active": true, "kinetic_energy": "S 36%, Cu 32%, La 24%"}, {"frequency_cm-1": 142, "symmetry": "B1 (∥ a)", "relative_intensity": 14, "raman_active": true, "kinetic_energy": "S 43%, Al 36%"}, {"frequency_cm-1": 147, "symmetry": "A2", "relative_intensity": null, "raman_active": true, "kinetic_energy": "S 53%, Al 31%"}, {"frequency_cm-1": 157, "symmetry": "B2 (∥ b)", "relative_intensity": 16, "raman_active": true, "kinetic_energy": "S 71%, Al 18%"}, {"frequency_cm-1": 158, "symmetry": "A1 (∥ c)", "relative_intensity": 0, "raman_active": true, "kinetic_energy": "S 42%, Cu 25%, Al 18%"}, {"frequency_cm-1": 165, "symmetry": "B1 (∥ a)", "relative_intensity": 10, "raman_active": true, "kinetic_energy": "S 89%"}, {"frequency_cm-1": 167, "symmetry": "A2", "relative_intensity": null, "raman_active": true, "kinetic_energy": "S 82%"}, {"frequency_cm-1": 175, "symmetry": "A1 (∥ c)", "relative_intensity": 21, "raman_active": true, "kinetic_energy": "S 92%"}, {"frequency_cm-1": 198, "symmetry": "B2 (∥ b)", "relative_intensity": 0, "raman_active": true, "kinetic_energy": "S 79%, Al 15%"}, {"frequency_cm-1": 203, "symmetry": "A2", "relative_intensity": null, "raman_active": true, "kinetic_energy": "S 91%"}, {"frequency_cm-1": 203, "symmetry": "B1 (∥ a)", "relative_intensity": 54, "raman_active": true, "kinetic_energy": "S 94%"}, {"frequency_cm-1": 208, "symmetry": "A1 (∥ c)", "relative_intensity": 93, "raman_active": true, "kinetic_energy": "S 82%"}, {"frequency_cm-1": 210, "symmetry": "A1 (∥ c)", "relative_intensity": 3, "raman_active": true, "kinetic_energy": "S 81%"}, {"frequency_cm-1": 217, "symmetry": "B2 (∥ b)", "relative_intensity": 2, "raman_active": true, "kinetic_energy": "S 74%"}, {"frequency_cm-1": 219, "symmetry": "A2", "relative_intensity": null, "raman_active": true, "kinetic_energy": "S 91%"}, {"frequency_cm-1": 221, "symmetry": "B1 (∥ a)", "relative_intensity": 92, "raman_active": true, "kinetic_energy": "S 86%"}, {"frequency_cm-1": 233, "symmetry": "B2 (∥ b)", "relative_intensity": 31, "raman_active": true, "kinetic_energy": "S 86%"}, {"frequency_cm-1": 239, "symmetry": "A1 (∥ c)", "relative_intensity": 0, "raman_active": true, "kinetic_energy": "S 83%"}, {"frequency_cm-1": 244, "symmetry": "B2 (∥ b)", "relative_intensity": 14, "raman_active": true, "kinetic_energy": "S 95%"}, {"frequency_cm-1": 259, "symmetry": "B2 (∥ b)", "relative_intensity": 0, "raman_active": true, "kinetic_energy": "S 92%"}, {"frequency_cm-1": 260, "symmetry": "A1 (∥ c)", "relative_intensity": 36, "raman_active": true, "kinetic_energy": "S 68%, Al 20%"}, {"frequency_cm-1": 273, "symmetry": "B2 (∥ b)", "relative_intensity": 100, "raman_active": true, "kinetic_energy": "S 48%, Al 45%", "motion": "stretches Al–S"}, {"frequency_cm-1": 277, "symmetry": "A1 (∥ c)", "relative_intensity": 19, "raman_active": true, "kinetic_energy": "S 60%, Al 33%", "motion": "stretches Al–S"}, {"frequency_cm-1": 288, "symmetry": "A1 (∥ c)", "relative_intensity": 0, "raman_active": true, "kinetic_energy": "S 97%"}, {"frequency_cm-1": 296, "symmetry": "B2 (∥ b)", "relative_intensity": 2, "raman_active": true, "kinetic_energy": "S 90%"}, {"frequency_cm-1": 315, "symmetry": "A1 (∥ c)", "relative_intensity": 18, "raman_active": true, "kinetic_energy": "S 92%"}, {"frequency_cm-1": 319, "symmetry": "B2 (∥ b)", "relative_intensity": 9, "raman_active": true, "kinetic_energy": "S 97%"}, {"frequency_cm-1": 327, "symmetry": "A2", "relative_intensity": null, "raman_active": true, "kinetic_energy": "S 80%, Cu 17%", "motion": "stretches Cu–S"}, {"frequency_cm-1": 328, "symmetry": "B1 (∥ a)", "relative_intensity": 33, "raman_active": true, "kinetic_energy": "S 80%, Cu 17%", "motion": "stretches Cu–S"}, {"frequency_cm-1": 342, "symmetry": "B2 (∥ b)", "relative_intensity": 6, "raman_active": true, "kinetic_energy": "S 81%", "motion": "stretches Cu–S"}, {"frequency_cm-1": 342, "symmetry": "A1 (∥ c)", "relative_intensity": 14, "raman_active": true, "kinetic_energy": "S 91%", "motion": "stretches Cu–S"}, {"frequency_cm-1": 369, "symmetry": "A2", "relative_intensity": null, "raman_active": true, "kinetic_energy": "S 53%, Al 46%", "motion": "stretches Al–S"}, {"frequency_cm-1": 369, "symmetry": "B1 (∥ a)", "relative_intensity": 66, "raman_active": true, "kinetic_energy": "S 53%, Al 47%", "motion": "stretches Al–S"}, {"frequency_cm-1": 419, "symmetry": "A1 (∥ c)", "relative_intensity": 43, "raman_active": true, "kinetic_energy": "Al 67%, S 32%", "motion": "stretches Al–S"}, {"frequency_cm-1": 434, "symmetry": "B2 (∥ b)", "relative_intensity": 26, "raman_active": true, "kinetic_energy": "Al 66%, S 34%", "motion": "stretches Al–S"}]}, "ground_state": {"method": "r²SCAN", "program": "dft", "energy_above_hull_meV_per_atom": 41, "magnetic_order": "none"}, "notes_on_the_results": {"notes": ["The second strongest line, at 208 cm⁻¹, is 93% as strong as the strongest, so a small error could make them change places.", "The Born charges, as means over directions and each element's atoms, are 4.23 for La, 0.45 for Cu, 3.06 for Al and −2.40 for S. A line's dipole needn't follow from the mean Born charges, since their principal values run from 0.09 to 0.69 for Cu, from 2.61 to 3.86 for Al and from −3.25 to −1.30 for S."]}, "run_times": {"this_property": ["r²SCAN DFPT Γ-point phonons, permittivity and Born charges with their ground state (18 atoms, 40 k-points, further k-points of its own for the field's response): 95 s on 16 vCPUs (AMD EPYC)."]}}